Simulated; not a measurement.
{"formula": "Cs3NaSi4", "space_group": "Cmcm", "property": "refractive index and optical absorption", "method": {"name": "r²SCAN by independent particles, moved to HSE06's gap, without excitons, local fields, phonons or spin–orbit coupling", "program": "dft", "known_error": "In our tests on 54 crystals with direct gaps over 1.2 eV, it missed the refractive index measured below the gap by 3% on average, while Abbe numbers were about a quarter too high, and absorption near the edge was often only half the measured."}, "notes": ["The onsets share the error of HSE06's gap. In our tests on 150 semiconductors to which it gave 1 to 4 eV, HSE06 missed the measured gap by 0.3 eV on average, and was up to about 1 eV too narrow in ionic ones.", "Coordinates of k are in the reciprocal axes of the conventional cell.", "The remaining notes are on the crystal's structure and ground state.", "The gap in r²SCAN is typically 20 to 30% too narrow, by our tests."], "caution": "Some of these results are doubtful; see the notes after them.", "structure": {"cell": {"a": 6.867, "b": 16.041, "c": 10.181}, "sites": [["Cs", "4c", 0, 0.2395, 0.25], ["Cs", "8f", 0, 0.3869, 0.5534], ["Na", "4a", 0, 0, 0], ["Si", "8f", 0, 0.1636, 0.6328], ["Si", "8g", 0.1805, 0.9428, 0.25]], "relaxed_in": "r²SCAN", "starting_structure": "a guess, made by putting other elements into another crystal's structure, and relaxing or resizing it with learned potentials"}, "values": {"refractive_index_at_long_wavelengths": 2.65, "electronic_permittivity": 7.02, "refractive_index_at_589_nm": 3.26, "refractive_index_at_589_nm_by_polarisation": {"along a": 3.35, "along b": 3.27, "along c": 3.17}, "birefringence_at_long_wavelengths": 0.063, "birefringence_at_589_nm": 0.183, "abbe_number": null, "onset_of_direct_absorption_at_1_per_μm_eV": 2.13, "onset_above_band_gap_eV": 0.29, "onset_of_direct_absorption_at_10_per_μm_eV": 2.47, "direct_absorption_at_589_nm_per_μm": 0.91, "efficiency_of_an_ideal_solar_cell_0.5_μm_thick_by_direct_absorption_percent": 17.0}, "ground_state": {"method": "r²SCAN", "program": "dft", "energy_above_hull_meV_per_atom": 10, "magnetic_order": "none"}, "notes_on_the_results": {"notes": ["Every transition is moved up by 0.31 eV, which makes the least direct gap 2.01 eV, as in HSE06. The band gap in HSE06 is 1.84 eV, and without phonons nothing is absorbed between the two.", "The transition across r²SCAN's least direct gap, at the zone-boundary point k = (0, 1, 0), is weak: its Kane energy 2|p|²/m is 0.78 eV, as a mean over polarisations (0.00 along a, 2.3 along b and 0.00 along c). The first transition at that point whose mean Kane energy is 1 eV or more lies 0.83 eV higher.", "Some polarisation reaches 1 per μm at 2.03 eV, and at 2.37 eV all of them do, a spread of 0.35 eV. By axis, it is first reached at 2.36 eV along a, 2.03 eV along b and 2.37 eV along c.", "Up to 9 eV, the mean ε₂, smoothed by 0.1 eV, has peaks of 13 at 3.5 eV and 11 at 4.3 eV.", "Light of 589 nm lies above the direct gap, so the index there is the real part of a complex one, which we haven't tested and which can change fast with the wavelength. The mean index rises by 0.8387 from 656 to 486 nm, for an Abbe number of 2.7, which doesn't count, since the crystal absorbs at or near those wavelengths.", "Sunlight (AM1.5G) offers 18.6 mA/cm² above the band gap of 1.84 eV, of which a film 500 nm thick on a mirror, with no reflection at its front, absorbs 12.1 by direct transitions. With only the radiative loss of a perfect absorber with that gap, a film's efficiency would be 17.0%."]}, "run_times": {"this_property": ["HSE06 single point with band energies (16 atoms, 32 k-points, bands at 3 k-points): 24 s on 32 vCPUs (Intel Xeon).", "r²SCAN single point with independent-particle optics (16 atoms, 45 k-points, 148 bands, k·p interpolation between the k-points): 2.2 min on 4 vCPUs (Intel Xeon).", "r²SCAN single point with independent-particle optics (16 atoms, 45 k-points, 1 k-point for the optics, 33 empty bands): 37 s on 4 vCPUs (Intel Xeon).", "Together these used 24 vCPU-minutes."]}}